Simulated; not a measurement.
{"formula": "Zn3BeS4", "space_group": "I-42m", "property": "point defect", "of": {"defect": "Zn on S's site"}, "method": {"name": "HSE06 supercell at one k-point, with the atoms held where r²SCAN left them after a search in PBEsol, and corrected for its size", "program": "VASP 6.6.1, with our DFT code for the band gap and the permittivities, and pydefect 0.10.1 for the correction", "known_error": "This sort of defect wasn't checked systematically, but donors' levels deeper than 0.1 eV were 0.3 eV from measured ones on average, and anion vacancies' 0.5 eV."}, "notes": ["Charges from +2 to −4 were calculated, in a supercell of 48 atoms whose images lie 9.8 Å apart. There, at one mean-value k-point, away from Γ, VASP relaxed 19 defect structures with PBEsol, and then, with r²SCAN, the best at each charge that the defect held. A relaxation stops, often at its first step in the second functional, once it is predicted to gain under 4 meV more in the first or 8 meV in the second, and that gain is counted. One that runs out of steps may have up to 50 meV left. The size correction (after Kumagai and Oba) uses a static permittivity of 8.2 to 8.3 by axis.", "Only the nearest neighbours are listed, so longer bonds may be left out.", "The remaining notes are on the crystal's structure and ground state.", "The gap in r²SCAN is typically 20 to 30% too narrow, by our tests."], "caution": "Some of these results are doubtful; see the notes after them.", "structure": {"cell": {"a": 5.262, "c": 10.485}, "sites": [["Zn", "2a", 0, 0, 0], ["Zn", "4d", 0, 0.5, 0.25], ["Be", "2b", 0, 0, 0.5], ["S", "8i", 0.2329, 0.2329, 0.382]], "relaxed_in": "r²SCAN", "starting_structure": "a calculated one from the Alexandria database"}, "values": {"host_band_gap_eV": 4.0, "stable_charges": [2, 1, 0, -1, -2], "transition_levels": [{"charges": "+2/+1", "above_valence_band_eV": 1.99, "below_conduction_band_eV": 2.01}, {"charges": "+1/0", "above_valence_band_eV": 2.22, "below_conduction_band_eV": 1.78}, {"charges": "0/-1", "above_valence_band_eV": 2.97, "below_conduction_band_eV": 1.03}, {"charges": "-1/-2", "above_valence_band_eV": 3.78, "below_conduction_band_eV": 0.22}]}, "ground_state": {"method": "r²SCAN", "program": "our DFT code", "energy_above_hull_meV_per_atom": 12, "magnetic_order": "none"}, "notes_on_the_results": {"notes": ["VASP then ran HSE06 on five of the defect's structures and on the perfect cell, with the atoms held. Those are the states that were stable in r²SCAN or might become so, and the hybrid hasn't tested any other charge. The valence-band top is the perfect cell's highest level, moved by r²SCAN's step from its k-point to the true top, and the gap of 4.0 eV is HSE06's by our DFT code.", "As the Fermi level rises through the gap, the defect's charge goes from +2 to +1, then 0, then −1, then −2. (+2/+1) lies 1.99 eV above the valence-band top and 2.01 eV below the conduction-band bottom. (+1/0) lies 2.22 eV above the valence-band top and 1.78 eV below the conduction-band bottom. (0/−1) lies 2.97 eV above the valence-band top and 1.03 eV below the conduction-band bottom. (−1/−2) lies 3.78 eV above the valence-band top and 0.22 eV below the conduction-band bottom.", "Counting from the valence-band top, the study from r²SCAN's energies, in the same gap, has (+2/+1) at 1.85 eV; (+1/0) at 2.15 eV; (0/−1) at 2.88 eV; (−1/−2) at 3.75 eV.", "At a charge of −2, it has 1 Be at 2.10 Å and 3 Zn at 2.33 to 2.38 Å, where S had 1 Be at 2.13 Å and 3 Zn at 2.33 Å, and lies 0.5 Å off the site, and one Zn atom has moved 0.9 Å off its site. At a charge of −1, with one unpaired electron and 74% of the atoms' spin on two Zn and one Be, it has 1 Be at 2.22 Å and 3 Zn at 2.31 to 2.44 Å, where S had 1 Be at 2.13 Å and 3 Zn at 2.33 Å, and lies 0.4 Å off the site. At a charge of 0, it has 1 Be at 2.28 Å and 3 Zn at 2.45 Å, where S had 1 Be at 2.13 Å and 3 Zn at 2.33 Å. At a charge of +1, with one unpaired electron and 70% of the atoms' spin on two Zn and one Be, it has 1 Be at 2.43 Å and 3 Zn at 2.44 to 2.71 Å, where S had 1 Be at 2.13 Å and 3 Zn at 2.33 Å. At a charge of +2, it has 1 Be at 2.64 Å and 3 Zn at 2.70 to 2.77 Å, where S had 1 Be at 2.13 Å and 3 Zn at 2.33 Å.", "That near the conduction-band bottom, and at so high a charge, (−1/−2) may not lie in the gap at all, given the error of the correction for the cell's size.", "The charge +1 is stable by only 0.12 eV, which is within this method's error, so it may not be stable at all. HSE06 often makes so wide a gap too narrow, by a few tenths of an eV or, in the widest, by over 2 eV, so levels may lie further from one edge or both than is given, and one just inside the true gap may be missed."]}, "run_times": {"this_property": ["Our DFT code, r²SCAN single point (8 atoms, 75 k-points): 5 s on 4 vCPUs (AMD EPYC).", "Our DFT code, HSE06 single point with band energies (8 atoms, 32 k-points, bands at 1 k-point): 16 s on 16 vCPUs (AMD EPYC).", "Our DFT code, r²SCAN single point with band energies (8 atoms, 147 k-points, bands at 4 k-points): 6 s on 4 vCPUs (AMD EPYC).", "Our DFT code, r²SCAN DFPT Γ-point phonons, permittivity and Born charges with their ground state (8 atoms, 75 k-points, further k-points of its own for the field's response): 39 s on 4 vCPUs (AMD EPYC).", "pydefect, finite-size charge corrections, 26 runs: 1 to 3 s each on 4 vCPUs (AMD EPYC), summing to 67 s.", "Its runs, timed or not, include those on the perfect crystal, and the semilocal search for the defect's structures."]}}